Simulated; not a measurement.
{"series": "Capture at the (+1/0) level of defects on a site of O in zircon, ZrSiO₄", "what_changes": "the atom that is put in", "about": "These values are gathered from the members' own records, and the series may have further members that aren't given here. A pair of members is compared in the methods that have both. The methods disagree on it if two put it in opposite orders, each by more than any stated margin, and it's otherwise too close to tell if one is within that margin. Signs are counted likewise. A percentage is null where the mean size is within the margin. Agreement between methods doesn't show that they're right.", "quantities": [{"quantity": "the level above the valence band, in eV", "methods_and_checks": ["DFT, in supercells of 120 to 224 sites, with the screened hybrid HSE06, r²SCAN with 1/ε∞ of exact exchange (DD-r²SCAN), the middle-range hybrid HISS and plain r²SCAN. Each has its own band edges and its own curves, along the line between the two charges' minima. A small v is a vacancy. HSE06's levels passed their lab check, missing 55 measured ones, mostly in Si, Ge and GaN, by 0.13 eV on average (10% of the gap), while HISS's and r²SCAN's failed it. HSE06's differences within a host missed by 0.14 eV, nearly their own mean size, its only three in oxides were about 0.4 eV too shallow, and no gate oxide or silicon nitride was checked."], "members": [{"member": "v_O", "note": "+1 is never the stable charge.", "HSE06": 3.04, "DD-r²SCAN": 3.84, "HISS": 3.78, "r²SCAN": 2.24}, {"member": "N_O", "note": "+1 is never the stable charge. Its own record has further notes. The search for starts, in HSE06 or r²SCAN, met a state well under its own lowest N_O(+1), at this charge or another, in which the host had rearranged further or another defect had formed. That state wasn't taken as a start.", "HSE06": 1.48, "DD-r²SCAN": 1.83, "HISS": 1.93, "r²SCAN": 0.43}, {"member": "F_O", "note": "0 is never the stable charge.", "HSE06": 5.78, "DD-r²SCAN": 6.43, "HISS": 6.39, "r²SCAN": 4.99}], "agreement": {"margin": 0.03, "all methods": {"on_each_member's_sign": {"agree": 3, "disagree": 0}, "on_each_pair's_order": {"agree": 3, "disagree": 0}}, "DD-r²SCAN against HSE06": {"on_each_member's_sign": {"agree": 3, "disagree": 0}, "on_each_pair's_order": {"agree": 3, "disagree": 0}, "mean_difference": 0.6, "mean_absolute_difference_as_percent_of_the_mean_size": 17.5, "mean_absolute_difference_in_changes_between_members_as_percent_of_their_mean_size": 10.5}, "HISS against HSE06": {"on_each_member's_sign": {"agree": 3, "disagree": 0}, "on_each_pair's_order": {"agree": 3, "disagree": 0}, "mean_difference": 0.6, "mean_absolute_difference_as_percent_of_the_mean_size": 17.5, "mean_absolute_difference_in_changes_between_members_as_percent_of_their_mean_size": 6.7}, "r²SCAN against HSE06": {"on_each_member's_sign": {"agree": 3, "disagree": 0}, "on_each_pair's_order": {"agree": 3, "disagree": 0}, "mean_difference": -0.88, "mean_absolute_difference_as_percent_of_the_mean_size": 25.6, "mean_absolute_difference_in_changes_between_members_as_percent_of_their_mean_size": 6.0}}}, {"quantity": "the mean of the two charges' relaxation energies, in eV", "methods_and_checks": ["DFT, in supercells of 120 to 224 sites, with the screened hybrid HSE06, r²SCAN with 1/ε∞ of exact exchange (DD-r²SCAN), the middle-range hybrid HISS and plain r²SCAN. Each has its own band edges and its own curves, along the line between the two charges' minima. A small v is a vacancy. These missed their lab check: 20 in HSE06, mostly in GaN, were too large by 0.17 eV on average (53% of their mean), as an offset and not a factor, though changes within a host were good to 28%."], "members": [{"member": "v_O", "note": "+1 is never the stable charge.", "HSE06": 1.38, "DD-r²SCAN": 1.43, "HISS": 1.48, "r²SCAN": 1.29}, {"member": "N_O", "note": "+1 is never the stable charge. Its own record has further notes.", "HSE06": 3.36, "DD-r²SCAN": 3.63, "HISS": 3.79, "r²SCAN": 2.83}, {"member": "F_O", "note": "0 is never the stable charge. HSE06's and r²SCAN's rest on an extended curve.", "HSE06": 0.91, "DD-r²SCAN": 1.01, "HISS": 1.08}]}, {"quantity": "the classical barrier to capturing an electron, in eV, where the level is in the gap and the curves give one under 2.5", "methods_and_checks": ["DFT, in supercells of 120 to 224 sites, with the screened hybrid HSE06, r²SCAN with 1/ε∞ of exact exchange (DD-r²SCAN), the middle-range hybrid HISS and plain r²SCAN. Each has its own band edges and its own curves, along the line between the two charges' minima. A small v is a vacancy. These missed their lab check: half of 16 in HSE06 were 0.12 to 2.3 eV where the measured activation energy is under 0.09, so a high one doesn't show that the real capture is slow."], "members": [{"member": "v_O", "note": "+1 is never the stable charge."}, {"member": "N_O", "note": "+1 is never the stable charge. Its own record has further notes. HSE06's, HISS's and r²SCAN's rest on an extended curve.", "HSE06": 0.0, "HISS": 0.0, "r²SCAN": 0.01}, {"member": "F_O", "note": "0 is never the stable charge. HSE06's, DD-r²SCAN's and r²SCAN's rest on an extended curve.", "HSE06": 0.01, "DD-r²SCAN": 0.02, "HISS": 0.0, "r²SCAN": 0.06}]}, {"quantity": "the classical barrier to capturing a hole, in eV, where the level is in the gap and the curves give one under 2.5", "methods_and_checks": ["DFT, in supercells of 120 to 224 sites, with the screened hybrid HSE06, r²SCAN with 1/ε∞ of exact exchange (DD-r²SCAN), the middle-range hybrid HISS and plain r²SCAN. Each has its own band edges and its own curves, along the line between the two charges' minima. A small v is a vacancy. These missed their lab check: half of 16 in HSE06 were 0.12 to 2.3 eV where the measured activation energy is under 0.09, so a high one doesn't show that the real capture is slow."], "members": [{"member": "v_O", "note": "+1 is never the stable charge."}, {"member": "N_O", "note": "+1 is never the stable charge. Its own record has further notes."}, {"member": "F_O", "note": "0 is never the stable charge. HSE06's is over 2.5."}]}]}